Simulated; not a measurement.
{"formula": "Sc6C2AsSe3", "space_group": "C2/m", "property": "relaxed structure and formation energy", "method": {"name": "r²SCAN", "program": "dft", "known_error": "On compounds other than oxides and halides in our tests, it missed measured formation enthalpies by 0.06 eV per atom and volumes by 1.6% on average. Its competing phases and elements may have used any of our builds. Put on one zero, their energies agreed within 0.13 meV per atom in nine of ten, but about one magnetic run in fifty ended in another state."}, "notes": ["A learned potential took the relaxation's first steps, and DFT finished it. No distortion of lower symmetry was looked for, except any that an order of spins or orbitals brings, so the crystal may be unstable against one.", "The hull is built from a list of measured and predicted phases of these elements, in the same method. Most of those were relaxed by a learned potential and then loosely by DFT, which in a few left the potential's cell as it was.", "In our tests the cohesive energies of 22 transition metals missed by 0.4 eV per atom on average, and a compound carries its elements' errors in proportion.", "The states at the Fermi level are averaged over about 0.1 eV.", "A label such as Sc1 counts that element's sites, in the structure's order.", "Our list of phases has no other structure of this formula, so none was compared."], "values": {"formation_energy_eV_per_atom": -1.491, "energy_above_hull_meV_per_atom": 22, "cohesive_energy_eV_per_atom": 5.65, "band_gap_eV": 0.0, "states_at_fermi_level_per_eV_per_atom": 0.22, "unenhanced_sommerfeld_coefficient_mJ_per_K2_per_mol_of_atoms": 0.52, "density_g_per_cm3": 4.72, "volume_Å3_per_atom": 17.76, "magnetic_order": "none", "dimensions_of_bonding": 3, "is_polar": false, "nearest_neighbours_Å": {"Sc–C": 2.3, "Sc–As": 2.62, "Sc–Se": 2.65}, "neighbours": {"Sc1": "2 C at 2.40 Å (98° apart), 3 Se (1 at 2.65 and 2 at 2.85 Å), 1 As at 2.70 Å and 7 Sc at 3.18 to 3.62 Å [ScC₂Se₃As octahedron, angles 79 to 98°]", "Sc2": "3 C (1 at 2.33 and 2 at 2.42 Å), 3 Se (2 at 2.82 and 1 at 2.85 Å) and 9 Sc at 3.18 to 3.62 Å [ScC₃Se₃ octahedron, angles 79 to 97°]", "Sc3": "1 C at 2.30 Å, 2 As at 2.62 Å, 3 Se (2 at 2.65 and 1 at 2.92 Å) and 6 Sc (2 at 3.34, 2 at 3.44 and 2 at 3.62 Å) [ScCAs₂Se₃ octahedron, angles 81 to 98°]", "C": "6 Sc at 2.30 to 2.42 Å", "As": "6 Sc (4 at 2.62 and 2 at 2.70 Å)", "Se1": "6 Sc (4 at 2.65 and 2 at 2.85 Å)", "Se2": "6 Sc at 2.65 to 2.92 Å"}, "lowest_mixture_of_other_formulas": [{"formula": "Sc2CSe", "space_group": "P6_3/mmc", "share_of_atoms": 0.667, "formation_energy_eV_per_atom": -1.387, "structure_is_from": "OQMD"}, {"formula": "Sc2AsSe", "space_group": "P6_3/mmc", "share_of_atoms": 0.333, "formation_energy_eV_per_atom": -1.767, "structure_is_from": "Alexandria"}], "energy_above_that_mixture_meV_per_atom": 22}, "structure": {"cell": {"a": 16.221, "b": 3.622, "c": 7.508, "beta": 104.86}, "sites": [["Sc", "4i", 0.1711, 0, 0.1296], ["Sc", "4i", 0.1809, 0, 0.5585], ["Sc", "4i", 0.4761, 0, 0.7403], ["C", "4i", 0.3291, 0, 0.6602], ["As", "2a", 0, 0, 0], ["Se", "2c", 0, 0, 0.5], ["Se", "4i", 0.338, 0, 0.1676]], "relaxed_in": "r²SCAN", "before_relaxation": {"source": "a calculated one from the Alexandria database", "space_group": "C2/m", "cell": {"a": 16.265, "b": 3.627, "c": 7.542, "beta": 104.82}, "sites": [["Sc", "4i", 0.1718, 0, 0.1309], ["Sc", "4i", 0.1808, 0, 0.5583], ["Sc", "4i", 0.4755, 0, 0.7396], ["C", "4i", 0.3288, 0, 0.6599], ["As", "2a", 0, 0, 0], ["Se", "2c", 0, 0, 0.5], ["Se", "4i", 0.3387, 0, 0.1676]]}}, "notes_on_the_results": {"notes": ["Through its 2 C, 1 As and 3 Se, Sc1 shares edges with 12 Sc, and corners with 6 Sc (Sc–C/As/Se–Sc 171 to 180°). Through its 3 C and 3 Se, Sc2 shares edges with 12 Sc, and corners with 6 Sc (Sc–C/Se–Sc 171 to 180°). Through its 1 C, 2 As and 3 Se, Sc3 shares edges with 12 Sc, and corners with 6 Sc (Sc–C/As/Se–Sc 173 to 180°).", "The formation energy is relative to hcp Sc (ferromagnetic in r²SCAN, unlike the real metal; the moments lower that metal by about 40 meV per Sc atom), graphite, black As (not its usual form) and trigonal Se.", "No lower state came from starting with parallel spins."]}, "run_times": {"relaxation_and_ground_state": ["The learned potential PET-MAD, first guess at the structure, which DFT may not use (12 atoms): 11 s on 4 vCPUs (AMD EPYC).", "r²SCAN single point, 2 runs (12 atoms): 13 s (60 k-points, spin-polarised) and 13 s (160 k-points, light settings) on 4 vCPUs (AMD EPYC).", "r²SCAN single point, 3 runs (12 atoms): from 7 s (160 k-points, spin-polarised, light settings) to 13 s (450 k-points) on 16 vCPUs (AMD EPYC), summing to 30 s.", "r²SCAN relaxation (12 atoms, 200 k-points, 5 steps): 17 s on 16 vCPUs (AMD EPYC).", "r²SCAN single point with band energies (12 atoms, 240 k-points, bands at 282 k-points): 13 s on 16 vCPUs (AMD EPYC).", "Together these used 18 vCPU-minutes."]}}